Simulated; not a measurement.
{"formula": "HgVS2", "space_group": "Pmc2_1", "property": "altermagnetism and spin splitting", "method": {"name": "r²SCAN", "program": "dft", "known_error": "Its classing of a given order agreed with a second analysis for all 137 antiferromagnets in our tests, so it is as sure as the calculated order and structure."}, "notes": ["The values leave out spin–orbit coupling.", "The remaining notes are on the crystal's structure and ground state.", "Without a U, r²SCAN can turn an insulating sulfide or selenide with moments into a metal, as r²SCAN did GaV₄S₈ in our tests, though most such metals had no gap in HSE06 either.", "r²SCAN can give a metal moments that are too large, or that the real one lacks, and can choose the wrong order."], "caution": "The crystal's structure or ground state is in some doubt; see the notes after the results.", "structure": {"cell": {"a": 9.173, "b": 3.2, "c": 5.57}, "sites": [["Hg", "2a", 0, 0.0135, 0], ["V", "2b", 0.5, 0.2484, 0.3128], ["S", "4c", 0.3408, 0.2523, 0.9784]], "relaxed_in": "r²SCAN", "starting_structure": "a calculated one from the Alexandria database"}, "values": {"is_altermagnet": false, "largest_spin_moment_within_a_sphere_μB": 0.91, "best_other_order_less_best_altermagnet_meV_per_magnetic_atom": -40}, "ground_state": {"method": "r²SCAN", "program": "dft", "energy_above_hull_meV_per_atom": 36, "magnetic_order": "antiferromagnetic"}, "notes_on_the_results": {"notes": ["In the calculated order, spins are opposed in 1/3 of the V–V pairs at 3.21 Å. The real crystal's pattern can be another.", "It isn't an altermagnet, since a translation takes one spin's atoms to the other's, which makes the two spins' bands the same at every k-point. Of the orders that were searched, the best altermagnet lies 40 meV per V higher.", "The remaining notes are on the crystal's structure and ground state.", "In its magnetic order, a distortion shifts atoms by up to 0.01 Å, which is averaged out in the structure that is given."]}}